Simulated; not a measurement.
{"formula": "Ca3Zn2Ga2", "space_group": "Pbcm", "property": "electric field gradients and quadrupole couplings", "method": {"name": "r²SCAN", "program": "dft", "known_error": "In our tests on 74 crystals, 83 quadrupole couplings of various elements lay typically 10% from the measured ones, and within 25% four times in five, though small ones can be far off."}, "notes": ["The gradients are for atoms at rest. Vzz is the tensor's principal value of largest size. A coupling is the size of eQVzz/h, for the isotope's tabulated quadrupole moment Q (Stone, IAEA, INDC(NDS)-0833, 2021). A site's number counts its element's sites in the structure's order."], "caution": "Some of these results are doubtful; see the notes after them.", "values": {"sites": {"Ca1": {"Vzz_1e21_V_per_m2": -1.88, "asymmetry": 0.54, "isotope": "43Ca", "quadrupole_coupling_size_MHz": 1.85, "highest_NQR_line_MHz": 0.385}, "Ca2": {"Vzz_1e21_V_per_m2": 1.91, "asymmetry": 0.62, "isotope": "43Ca", "quadrupole_coupling_size_MHz": 1.88, "highest_NQR_line_MHz": 0.387}, "Zn": {"Vzz_1e21_V_per_m2": 5.4, "asymmetry": 0.14, "isotope": "67Zn", "quadrupole_coupling_size_MHz": 15.9, "highest_NQR_line_MHz": 4.76}, "Ga1": {"Vzz_1e21_V_per_m2": -1.41, "asymmetry": 0.81, "Vzz_axis": "at 76° to its shortest bond (to Zn)", "isotope": "69Ga", "quadrupole_coupling_size_MHz": 5.81, "highest_NQR_line_MHz": 3.21}, "Ga2": {"Vzz_1e21_V_per_m2": -4.6, "asymmetry": 0.06, "Vzz_axis": "at 84° to its shortest bond (to Zn)", "isotope": "69Ga", "quadrupole_coupling_size_MHz": 19.0, "highest_NQR_line_MHz": 9.52}}}, "structure": {"cell": {"a": 5.821, "b": 8.178, "c": 13.766}, "sites": [["Ca", "4d", 0.1495, 0.2428, 0.25], ["Ca", "8e", 0.3756, 0.6151, 0.6059], ["Zn", "8e", 0.1222, 0.5352, 0.0895], ["Ga", "4c", 0.1357, 0.25, 0], ["Ga", "4d", 0.3366, 0.5945, 0.25]], "relaxed_in": "r²SCAN", "starting_structure": "a calculated one from the Alexandria database"}, "ground_state": {"method": "r²SCAN", "program": "dft", "energy_above_hull_meV_per_atom": 37, "magnetic_order": "none"}, "notes_on_the_results": {"notes": ["At Ga1, a coarser mesh of k-points changes the gradient by 6%.", "By Löwdin's projections, Ga1's p orbital along the axis of Vzz holds 1.10 electrons, and the two across it 1.09 each on average; Ga2's p orbital along the axis of Vzz holds 1.10 electrons, and the two across it 1.01 each on average. These counts move charge from anions to cations, so they compare only between sites with like neighbours, and to about 0.03 electron. In our tests an imbalance of under 0.2 electron followed the gradient poorly.", "At Ca1, Ca2 and Zn, a coarser mesh of k-points may change the gradient by up to a quarter, or by 0.04 × 10²¹ V/m² where it is small.", "Where the asymmetry is near 1, Vzz's sign and axis say little."]}, "run_times": {"this_property": ["r²SCAN single point with electric field gradients, 2 runs (28 atoms): 14 s (105 k-points) and 32 s (150 k-points) on 16 vCPUs.", "r²SCAN single point (28 atoms, 140 k-points): 48 s on 16 vCPUs (Intel Xeon).", "Together these used 25 vCPU-minutes."]}}